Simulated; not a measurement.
{"formula": "Hf4Sn2CN", "space_group": "P-3m1", "property": "plasma frequency and Fermi velocity", "method": {"name": "r²SCAN", "program": "The DFT code and BoltzTraP2 26.3.1", "known_error": "In our tests on 28 metals, its plasma frequencies missed the measured ones by 13% in the median and were mostly too high, most of all in the magnets Fe and FeSn, at 1.7 and 2.6 times the measured."}, "notes": ["BoltzTraP2 interpolated the bands from 198 irreducible k-points. The sums over the Fermi surface are at 300 K, without spin–orbit coupling. The plasma frequency is Drude's, unscreened. All electrons are taken to have one mean free path λ, which isn't calculated. Correlations that make electrons heavier are left out."], "structure": {"cell": {"a": 3.293, "c": 14.441}, "sites": [["Hf", "2d", "1/3", "2/3", 0.0859], ["Hf", "2d", "1/3", "2/3", 0.4147], ["Sn", "2d", "1/3", "2/3", 0.7485], ["C", "1a", 0, 0, 0], ["N", "1b", 0, 0, 0.5]], "relaxed_in": "r²SCAN", "starting_structure": "a calculated one, made by putting other elements into a structure from the Materials Project or the Crystallography Open Database and relaxing it with the learned potential PET-OMat"}, "values": {"plasma_frequency_eV": 5.16, "rms_fermi_velocity_1e5_m_per_s": 7.32, "resistivity_times_mean_free_path_1e-16_ohm_m2": 14.3, "lowest_plasma_frequency_eV": 2.87, "highest_plasma_frequency_eV": 5.98, "resistivity_times_mean_free_path_along_best_axis_1e-16_ohm_m2": 10.9, "resistivity_times_mean_free_path_along_worst_axis_1e-16_ohm_m2": 38.1}, "ground_state": {"method": "r²SCAN", "program": "dft", "energy_above_hull_meV_per_atom": 34, "magnetic_order": "none"}, "notes_on_the_results": {"notes": ["The plasma frequency is 5.98 eV in the ab plane and 2.87 along c, with a root mean square of 5.16. On their own k-mesh, these sums have 0.32 states per eV and atom at the Fermi level.", "The resistivity times λ is 10.9 × 10⁻¹⁶ Ω m² in the ab plane and 38.1 along c, with a harmonic mean of 14.3."]}, "run_times": {"this_property": ["r²SCAN single point with band energies (8 atoms, 432 k-points, bands at 88 k-points): 17 s on 4 vCPUs (AMD EPYC).", "r²SCAN single point with band energies, 2 runs (8 atoms, 432 k-points): 11 s (bands at 198 k-points) and 16 s (bands at 320 k-points) on 16 vCPUs (AMD EPYC).", "BoltzTraP2, band interpolation and Boltzmann transport, 2 runs (8 atoms, 7 bands): 12 s (198 irreducible k-points) and 13 s (88 irreducible k-points) on 4 vCPUs (AMD EPYC).", "Together these used 10 vCPU-minutes."]}}